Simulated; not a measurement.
{"formula": "La3Pd2Au3", "space_group": "Cmcm", "property": "Mössbauer parameters", "of": {"nucleus": "197Au"}, "method": {"name": "r²SCAN", "program": "dft", "known_error": "Those of linear gold(I) were 11 to 38% too small, and those of square-planar gold(III) up to 1.9 mm/s off, most of all where the measured one is near zero."}, "notes": ["Spin–orbit coupling is left out, which can move the gradients at and beside Au. In our tests it moved some heavy elements' by next to nothing, and Bi's in Bi₂Se₃ by over half.", "Where the asymmetry is near 1, the signs and Vzz's axis say little.", "The line was fitted to shifts from −1.47 to +2.45 mm/s, so one outside that range may be further off."], "values": {"sites": {"Au1": {"isomer_shift_mm_per_s": null, "quadrupole_splitting_mm_per_s": -2.81, "Vzz_1e21_V_per_m2": -26.5, "asymmetry": 0.0, "Vzz_axis": "along c"}, "Au2": {"isomer_shift_mm_per_s": null, "quadrupole_splitting_mm_per_s": 1.27, "Vzz_1e21_V_per_m2": 10.6, "asymmetry": 0.89, "Vzz_axis": "at 80° to its shortest bond (to Pd)"}}}, "structure": {"cell": {"a": 4.217, "b": 10.676, "c": 17.114}, "sites": [["La", "4c", 0, 0.1601, 0.25], ["La", "8f", 0, 0.4241, 0.101], ["Pd", "8f", 0, 0.2813, 0.6209], ["Au", "4c", 0, 0.8799, 0.25], ["Au", "8f", 0, 0.1283, 0.0333]], "relaxed_in": "r²SCAN", "starting_structure": "a calculated one from the Open Quantum Materials Database"}, "ground_state": {"method": "r²SCAN", "program": "dft", "energy_above_hull_meV_per_atom": 0, "magnetic_order": "none"}, "notes_on_the_results": {"notes": ["The parameters are for atoms at rest. Velocities are for the γ ray of 77.3 keV. The splitting has the sign of eQVzz, for the ground level's tabulated quadrupole moment Q of +547 mb (Stone, IAEA, INDC(NDS)-0833, 2021). A site's number counts its element's sites in the structure's order.", "At Au1 the isomer shift comes out as +6.75 mm/s.", "At Au2 the isomer shift comes out as +5.41 mm/s.", "By Löwdin's projections in the DFT code, Au1's d orbitals hold 9.58 electrons, and dxy + dx²−y² − (dxz + dyz)/2 − dz² is −0.01, with z along the axis of Vzz; Au2's d orbitals hold 9.64 electrons, and dxy + dx²−y² − (dxz + dyz)/2 − dz² is −0.01, with z along the axis of Vzz. These counts move charge from anions to cations, so they compare only between sites with like neighbours, and to about 0.03 electron. A positive imbalance makes Vzz more positive, but uneven p orbitals, which aren't counted, often outweigh it.", "The isomer shift is against a source in Pt, from the density at the nucleus by a straight line that is fitted to the measured shifts of 12 sites. It misses those by nearly a fifth of their range, so the shift isn't given as a value."]}, "run_times": {"this_property": ["r²SCAN single point with electric field gradients (16 atoms, 576 k-points): 2.8 min on 4 vCPUs (Intel Xeon).", "r²SCAN single point with electric field gradients on a coarser k-mesh as a check (16 atoms, 288 k-points): 2.2 min on 4 vCPUs (Intel Xeon).", "r²SCAN single point (16 atoms, 288 k-points): 31 s on 16 vCPUs (AMD EPYC).", "Together these used 28 vCPU-minutes."]}}